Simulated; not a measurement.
{"formula": "La2YCu", "space_group": "P4mm", "property": "magnetic ground state among collinear orders", "method": {"name": "r²SCAN", "program": "dft", "known_error": "On metals with no moment on V to Ni or in an f shell in our tests, it told rightly whether a magnet has a net moment or is an antiferromagnet in 4 of 7, gave moments to 7 of 18 that have no magnetic order, and made weak magnets' moments several times too large. Its competing phases and elements may have used any of our builds. Put on one zero, their energies agreed within 0.13 meV per atom in nine of ten, but about one magnetic run in fifty ended in another state."}, "notes": ["The moments are spins alone, and a site's is that within a sphere whose radius is about 0.4 of its atom's shortest bond.", "A label such as La1 counts that element's sites, in the structure's order."], "caution": "Some of these results are doubtful; see the notes after them.", "structure": {"cell": {"a": 3.627, "c": 8.912}, "sites": [["La", "1a", 0, 0, 0], ["La", "1b", 0.5, 0.5, 0.312], ["Y", "1a", 0, 0, 0.6104], ["Cu", "1b", 0.5, 0.5, 0.782]], "relaxed_in": "r²SCAN", "starting_structure": "a calculated one from the Alexandria database"}, "values": {"magnetic_order": "antiferromagnetic", "kind_of_order_is_decided_in_this_method": true, "net_moment_μB_per_formula_unit": 0.0, "site_moments_μB": {"La1": [0.27, -0.27], "La2": [0.04, -0.04], "Y": [0.19, -0.19]}, "list_of_orders": [{"order": "weak moments", "energy_meV_per_magnetic_atom": -11.4}, {"order": "the ground state's order (spins opposed in none of the La1–La1 pairs at 3.59 Å and all of the La1–Y pairs at 5.74 Å)", "energy_meV_per_magnetic_atom": -5.6}, {"order": "no moments", "energy_meV_per_magnetic_atom": 0}]}, "ground_state": {"method": "r²SCAN", "program": "dft", "energy_above_hull_meV_per_atom": 55}, "notes_on_the_results": {"notes": ["By their coarse meshes of k-points, the list's energies can be several meV off.", "Spins are parallel out to 5.13 Å, and opposed in all of the La1–Y pairs at 5.44 Å and in none at 6.19 Å. The spins form (001) layers 3.5 to 5.4 Å apart, two up and two down. Only some starts reach its moments, and DFT often gives such a metal moments that the real one lacks, so this one's may not be real.", "This is the lowest state found from eight collinear starts. The list's distances and energies, per magnetic atom, are from rougher runs with fewer k-points, on the structure relaxed from parallel spins. With the two compared states relaxed and with the full k-points, this state lies 24 meV per magnetic atom below the state without moments. The order that is lowest in the list ends 8.0 meV per magnetic atom above this one. The atoms that count as magnetic here are half of the La and all of the Y.", "This order ends lower than in the list, after a relaxation that strains the crystal by up to 2.6% and shifts atoms by up to 0.08 Å."]}}